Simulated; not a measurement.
{"formula": "AuI", "space_group": "P4_2/ncm", "property": "electronic permittivity and Born charges", "method": {"name": "HSE06 perturbation theory, with the ions held, on the structure from r²SCAN+rVV10", "program": "dft", "known_error": "In our tests of HSE06 on 19 crystals without moments, the electronic permittivity was typically 2% from the measured one, and at worst 35% too low."}, "notes": ["The indices and the reflectance, at normal incidence, hold well below the gap and above the vibrations, and the polarisability is by Clausius and Mossotti's relation. A single permittivity is a mean over directions, and the single index and the reflectance follow from the mean electronic permittivity. The principal indices are listed lowest first, and the birefringence is their spread.", "Tensors have x along a and y in the plane of a and b, and a Born tensor is that of the atom at its site's listed position, with a row for each direction of the field.", "The structure's stability wasn't tested in HSE06.", "The values leave out spin–orbit coupling.", "The remaining notes are on the crystal's structure and ground state.", "In our tests on compounds of Rh, Ir, Pd, Pt or Au with oxygen or a halogen, the gap in r²SCAN+rVV10 was typically 30 to 50% narrower than HSE06's, which may itself be too wide.", "With spin–orbit coupling a gap in r²SCAN+rVV10 is usually too narrow, so it needn't be nearer the real one than the gap without."], "caution": "Some of these results are doubtful; see the notes after them.", "structure": {"origin_choice": 2, "cell": {"a": 4.249, "c": 14.137}, "sites": [["Au", "4c", 0, 0, 0.5], ["I", "4e", 0.25, 0.25, 0.1528]], "relaxed_in": "r²SCAN+rVV10", "starting_structure": "a measured one from the Crystallography Open Database"}, "values": {"electronic_permittivity": 6.07, "refractive_index": 2.46, "principal_refractive_indices": [2.386, 2.501, 2.501], "birefringence": 0.115, "reflectance_below_the_gap": 0.179, "electronic_polarisability_Å3_per_formula_unit": 9.57, "electronic_permittivity_tensor": [[6.26, 0, 0], [0, 6.26, 0], [0, 0, 5.69]], "born_charges_e": [{"site": "Au", "mean": 0.76, "tensor": [[0.74, 0.05, 0.39], [0.05, 0.74, 0.39], [0.24, 0.24, 0.81]]}, {"site": "I", "mean": -0.76, "tensor": [[-0.74, -0.02, 0], [-0.02, -0.74, 0], [0, 0, -0.81]]}]}, "ground_state": {"method": "r²SCAN+rVV10", "program": "dft", "energy_above_hull_meV_per_atom": 4, "magnetic_order": "none"}, "notes_on_the_results": {"notes": ["Those differ slightly, which adds to the error of any difference between the runs, and can by itself fail a check.", "The field's first k-mesh was too coarse, so HSE06's response is from a finer one."]}, "run_times": {"this_property": ["HSE06 single point (8 atoms, 18 k-points): 13 s on 16 vCPUs (AMD EPYC).", "HSE06 DFPT permittivity and Born charges with their ground state (8 atoms, 18 k-points): 5.1 min on 16 vCPUs (AMD EPYC).", "r²SCAN DFPT permittivity and Born charges with their ground state (8 atoms, 18 k-points): 78 s on 4 vCPUs (Intel Xeon).", "r²SCAN DFPT permittivity and Born charges with their ground state (8 atoms, 64 k-points, further k-points of its own for the field's response): 21 s on 16 vCPUs (AMD EPYC).", "HSE06 DFPT permittivity and Born charges with their ground state (8 atoms, 98 k-points, further k-points of its own for the field's response): 3.1 min on 32 vCPUs (Intel Xeon).", "Together these used 3.3 vCPU-hours."]}}